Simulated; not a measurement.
{"formula": "Tl2MnBr2Cl2", "space_group": "C2/m", "property": "electric field gradients and quadrupole couplings", "method": {"name": "r²SCAN+U+rVV10 (U = 1.7 eV on Mn)", "program": "dft", "known_error": "In our tests on 74 crystals, none a known magnet or with a U, 83 quadrupole couplings lay typically 10% from the measured ones, but small ones can be far off, and in four salts with nearly degenerate d orbitals Fe's Mössbauer splittings were mostly 1.6 to 3 times too large."}, "notes": ["The gradients are for atoms at rest. Vzz is the tensor's principal value of largest size. A coupling is the size of eQVzz/h, for the isotope's tabulated quadrupole moment Q (Stone, IAEA, INDC(NDS)-0833, 2021).", "Spin–orbit coupling is left out, which can move the gradients at and beside Tl. In our tests it moved some heavy elements' by next to nothing, and Bi's in Bi₂Se₃ by over half.", "We haven't compared a gradient at Tl with measurement, so the known error doesn't cover it.", "The gradients are those of the magnetic state, whose order, uneven filling of the orbitals or slight distortion can give a site a gradient or an asymmetry that the structure's symmetry forbids. Where it makes a site's atoms differ, the largest is given. An NQR line leaves out the hyperfine field of that order, which would split it.", "The remaining notes are on the crystal's structure and ground state.", "In our tests on five chlorides and bromides, the gap in r²SCAN with a U was up to 1.5 eV too narrow.", "With spin–orbit coupling a gap in r²SCAN+U+rVV10 is usually too narrow, so it needn't be nearer the real one than the gap without.", "r²SCAN+U+rVV10 can choose the wrong magnetic order, or give one to a crystal that really has none."], "values": {"sites": {"Tl": {"Vzz_1e21_V_per_m2": -6.02, "asymmetry": 0.62}, "Mn": {"Vzz_1e21_V_per_m2": -3.87, "asymmetry": 0.36, "isotope": "55Mn", "quadrupole_coupling_size_MHz": 30.9, "highest_NQR_line_MHz": 9.05}, "Br": {"Vzz_1e21_V_per_m2": -10.5, "asymmetry": 0.78, "isotope": "79Br", "quadrupole_coupling_size_MHz": 78.3, "highest_NQR_line_MHz": 42.9}, "Cl": {"Vzz_1e21_V_per_m2": 6.72, "asymmetry": 0.27, "Vzz_axis": "towards a neighbouring Mn", "isotope": "35Cl", "quadrupole_coupling_size_MHz": 13.3, "highest_NQR_line_MHz": 6.72}}}, "structure": {"cell": {"a": 15.185, "b": 4.04, "c": 7.457, "beta": 116.52}, "sites": [["Tl", "4i", 0.1546, 0, 0.6793], ["Mn", "2a", 0, 0, 0], ["Br", "4i", 0.4837, 0, 0.7373], ["Cl", "4i", 0.1797, 0, 0.1212]], "relaxed_in": "r²SCAN+U+rVV10 (U = 1.7 eV on Mn)", "starting_structure": "a calculated one from the Alexandria database"}, "ground_state": {"method": "r²SCAN+U+rVV10", "program": "dft", "energy_above_hull_meV_per_atom": 48, "magnetic_order": "antiferromagnetic"}, "notes_on_the_results": {"notes": ["By Löwdin's projections, Cl's p orbital along the axis of Vzz holds 1.78 electrons, and the two across it 1.87 each on average. These counts move charge from anions to cations, so they compare only between sites with like neighbours, and to about 0.03 electron. In our tests an imbalance of under 0.2 electron followed the gradient poorly."]}, "run_times": {"this_property": ["r²SCAN+U+rVV10 single point with electric field gradients (14 atoms, 96 k-points, spin-polarised): 17 s on 16 vCPUs (AMD EPYC).", "r²SCAN+U+rVV10 single point (14 atoms, 96 k-points, spin-polarised): 19 s on 16 vCPUs (AMD EPYC).", "Together these used 9.6 vCPU-minutes."]}}